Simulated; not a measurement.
{"formula": "CoIrSb2", "space_group": "P-3m1", "property": "Mössbauer parameters", "of": {"nucleus": "121Sb"}, "method": {"name": "r²SCAN", "program": "dft", "known_error": "In our tests its isomer shifts missed 16 measured ones by 0.5 mm/s on average, and its quadrupole couplings missed 83 measured ones of various elements, three of them Sb's, by 10% in the median."}, "notes": ["The parameters are for atoms at rest. Velocities are for the γ ray of 37.13 keV. The coupling is eQVzz, for the ground level's tabulated quadrupole moment Q of −543 mb (Stone, IAEA, INDC(NDS)-0833, 2021).", "The hyperfine field rests on the calculated magnetic order, leaves out its orbital and dipolar parts, and isn't given as a value. At Sb in Pd₂MnSb it was 15% too large (Phys. Rev. C 13, OSTI 7362589).", "The isomer shift is against InSb, from the density at the nucleus by a straight line that is fitted to the measured shifts of 16 sites. In our tests that line put InSb itself at +0.47 mm/s, and not at zero. How well it ranks similar crystals hasn't been tested.", "Spin–orbit coupling is left out, which can move the gradients at and beside Ir and Sb. In our tests it moved some heavy elements' by next to nothing, and Bi's in Bi₂Se₃ by over half.", "The gradients are those of the magnetic state, whose order, uneven filling of the orbitals or slight distortion can give a site a gradient or an asymmetry that the structure's symmetry forbids.", "The remaining notes are on the crystal's structure and ground state.", "r²SCAN puts the magnetic metals Cr, Fe and Co too low in energy beside many of their compounds, so one that has been made can seem unstable, most of all where that element is among its competing phases."], "caution": "The crystal's structure or ground state is in some doubt; see the notes after the results.", "values": {"sites": {"Sb": {"isomer_shift_mm_per_s": 1.5, "quadrupole_coupling_mm_per_s": -2.99, "Vzz_1e21_V_per_m2": 6.82, "asymmetry": 0.03, "Vzz_axis": "along c", "contact_hyperfine_field_T": null}}}, "structure": {"cell": {"a": 3.964, "c": 5.335}, "sites": [["Co", "1a", 0, 0, 0], ["Ir", "1b", 0, 0, 0.5], ["Sb", "2d", "1/3", "2/3", 0.2368]], "relaxed_in": "r²SCAN", "starting_structure": "a calculated one from the Alexandria database"}, "ground_state": {"method": "r²SCAN", "program": "dft", "energy_above_hull_meV_per_atom": 179, "magnetic_order": "antiferromagnetic"}, "notes_on_the_results": {"notes": ["At Sb the calculation gives a contact hyperfine field of size 2.9 T.", "By Löwdin's projections, Sb's valence shell holds 1.64 s and 3.35 p electrons, of which the p orbital along the axis of Vzz holds 1.09 electrons, and the two across it 1.13 each on average. These counts move charge from anions to cations, so they compare only between sites with like neighbours, and to about 0.03 electron. In our tests an imbalance of under 0.2 electron followed the gradient poorly. In a few test crystals an s electron was worth about −19 mm/s of shift, and a p electron +1.", "The remaining notes are on the crystal's structure and ground state.", "Only some starts reach its moments, and DFT often gives such a metal moments that the real one lacks, so this one's may not be real."]}, "run_times": {"this_property": ["r²SCAN single point with electric field gradients, 2 runs (8 atoms, spin-polarised): 62 s (1,260 k-points) and 2.2 min (2,640 k-points) on 16 vCPUs (AMD EPYC).", "r²SCAN single point (8 atoms, 1,944 k-points, spin-polarised): 98 s on 16 vCPUs (AMD EPYC).", "Together these used 78 vCPU-minutes."]}}